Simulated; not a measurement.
{"formula": "CaMg4Rh2", "space_group": "P4_2/mnm", "property": "optical response and colour of a metal", "method": {"name": "r²SCAN", "program": "dft", "known_error": "In our tests on 21 metals, its reflectance near 633 nm missed the measured one by 4 percentage points in the median, but by 19 to 28 in copper, TiN and AuAl₂, and in an earlier test by 38 in VN."}, "notes": ["The spectrum is that of independent particles, without local fields or spin–orbit coupling. The free electrons' damping isn't calculated, but taken as 0.1 eV. The transitions between bands are smeared by 0.1 eV, and their lifetimes, which would smooth peaks and dips, are left out.", "A reflectance is a flat surface's at normal incidence, and the colour is that of its mirror reflection in daylight. They and ε are means over polarisations. The film is free-standing and has that mean ε, and the sunlight is AM1.5G. The sphere is far smaller than the wavelength, and a value for a range is a mean over photon energy. The dip is the lowest clear local minimum from 390 to 750 nm, and its place is only rough.", "The lowest plasmon is taken as the first energy at which ε₁ rises through zero with an ε₂ under 2, or under 5 if that zero is sharp. The strongest peak of energy loss can lie far higher. Over 8 eV ε₁ often grazes zero, so the plasmon can be many eV wide, and another zero could have counted. Its energy hasn't been tested against measurement."], "structure": {"cell": {"a": 8.044, "c": 4.346}, "sites": [["Ca", "2a", 0, 0, 0], ["Mg", "8i", 0.169, 0.5847, 0], ["Rh", "4f", 0.2655, 0.2655, 0]], "relaxed_in": "r²SCAN", "starting_structure": "a calculated one from the Alexandria database"}, "values": {"unscreened_plasma_energy_of_free_electrons_eV": 4.66, "least_unscreened_plasma_energy_over_polarisations_eV": 4.53, "polarisation_of_plasmon_and_onset": "none, as they are those of the mean ε", "lowest_plasmon_eV": 9.97, "interband_onset_eV": null, "reflectance_percent": {"450 nm": 58, "550 nm": 63, "633 nm": 65, "650 nm": 65}, "permittivity_at_633_nm": {"ε1": -9.9, "ε2": 17}, "dip_in_reflectance": {"wavelength_nm": 420, "reflectance_percent": 56}, "interband_ε2": {"0.5 eV": 41, "0.75 eV": 36, "1 eV": 41, "1.25 eV": 28, "1.5 eV": 22, "2 eV": 16, "3 eV": 10, "5 eV": 2.6}, "plasmonic_quality_−ε1/ε2_at_633_nm": 0.6, "colour_CIELAB": {"L*": 83, "a*": 0, "b*": 4, "C*": 4}, "sunlight_absorbed_by_an_opaque_piece_percent": 34, "daylight_through_a_10_nm_film_percent": 29, "width_of_hyperbolic_range_eV": 0.0, "absorption_of_a_small_sphere_in_water_um2_per_um3": {"400 to 700 nm": 20, "700 to 1350 nm": 5.1}, "mean_interband_ε2_from_800_to_2500_nm": 33}, "ground_state": {"method": "r²SCAN", "program": "dft", "energy_above_hull_meV_per_atom": 83, "magnetic_order": "none"}, "notes_on_the_results": {"notes": ["The free electrons' plasma energy is 4.66 eV (4.5 across c and 4.9 along c). With the transitions between bands, the lowest plasmon lies at 9.97 eV, where the mean ε₁ rises through zero and ε₂, with the free electrons' part, is 1.1.", "The mean ε₂ of the transitions between bands is already over 1 at 0.3 eV, the lowest energy that is looked at, so no onset is given. A clear window, in which it stays under 1 just above the plasmon, is looked for only where the plasmon lies under 5 eV.", "At 633 nm, by axis, ε is −7.2 + 16i across c and −15 + 17i along c. Depending on the polarisation, it reflects 61% across c and 72% along c, a contrast of 11 points.", "Between 0.5 and 5 eV, a small sphere of it in water absorbs with its most prominent peak at 4.84 eV, where its cross-section for each volume is 172 μm² per μm³ and ε is −2.6 + 2.4i. The sphere's plasmon needs ε₁ near −3.5 and a small ε₂.", "From 6.48 eV to 6.60 eV, ε₁ is negative for one polarisation and positive for another. But to count as hyperbolic it has to be larger in size than ε₂ in both, and no such range is 0.05 eV wide. Within that stretch it comes nearest at 6.56 eV, where ε is −0.90 + 2.3i across c and 0.02 + 2.2i along c."]}, "run_times": {"this_property": ["r²SCAN single point with independent-particle optics (14 atoms, 216 k-points, 197 bands, k·p interpolation between the k-points): 5.8 min on 4 vCPUs (Intel Xeon)."]}}